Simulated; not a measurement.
{"formula": "Ag3Sc2GeSe6", "space_group": "C2/m", "property": "Bader charges", "method": {"name": "r²SCAN, with Bader's analysis of the density", "program": "our DFT code", "known_error": "In our tests on over 100 crystals, our DFT code's and VASP's mean charges of an element differed by 0.01 e in the median, and by about 0.3 e at most, in perchlorates, where our DFT code's match a calculation with all the electrons."}, "notes": ["Sites are numbered by element in the order of the structure's list, and are given only where an element's atoms differ by 0.05 e or more.", "A Bader charge is not an oxidation state: in a salt it's usually smaller, and in an alloy it also counts how the atoms share the space.", "Our own script averages the atoms' charges, and gives any maximum of the density on a bond between two like atoms of a non-metal or metalloid to those atoms.", "Electrons between the atoms, as in an electride, count as an atom's unless the density has a maximum there."], "structure": {"cell": {"a": 17.516, "b": 3.895, "c": 7.871, "beta": 104.09}, "sites": [["Ag", "2a", 0, 0, 0], ["Ag", "4i", 0.3283, 0, 0.6529], ["Sc", "4i", 0.3344, 0, 0.1599], ["Ge", "2c", 0, 0, 0.5], ["Se", "4i", 0.1591, 0, 0.5961], ["Se", "4i", 0.174, 0, 0.0843], ["Se", "4i", 0.4966, 0, 0.2543]], "relaxed_in": "r²SCAN", "starting_structure": "a calculated one from the Alexandria database"}, "values": {"mean_charges_e": {"Ag": 0.44, "Sc": 1.8, "Ge": 0.83, "Se": -0.96}, "charges_of_unlike_sites_e": {"Se1": -0.96, "Se2": -1.13, "Se3": -0.79}, "mean_basin_volumes_Å3": {"Ag": 19.2, "Sc": 10.9, "Ge": 16.2, "Se": 27.5}}, "ground_state": {"method": "r²SCAN", "program": "our DFT code", "energy_above_hull_meV_per_atom": 79, "magnetic_order": "none"}, "notes_on_the_results": {"notes": ["The remaining notes are on the crystal's structure and ground state.", "The ground state's Fermi level lies about 0.7 eV below a gap of about 0.6 eV, with 1 hole between them for every 12 atoms."]}, "run_times": {"this_property": ["Our DFT code, r²SCAN single point with Bader charges (12 atoms, 405 k-points): 20 s on 16 vCPUs (AMD EPYC)."]}}